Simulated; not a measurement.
{"formula": "C12H15N2O4Re", "space_group": "P-1", "property": "orbital make-up of the electronic states", "method": {"name": "r²SCAN+rVV10, with Löwdin's projections of the states", "program": "our DFT code", "known_error": "In our tests on 61 crystals, our DFT code and VASP agreed within 0.05 eV on a centre and 1 point on a share nine times in ten, but another choice of orbitals often changes a share by 10 to 60% of itself, and typically moves a centre by 0.1 eV, or by 0.3 for an early metal's d and 0.7 for a metal's p."}, "notes": ["Our DFT code projects the states on free atoms' orbitals, made orthogonal by Löwdin's method, and our own script averages over energy, so counts and shares are approximate.", "A shell's centre is the mean energy of the middle 80% of its filled states, over all its element's atoms, and its marks are the means around their 10% and 90% points. Its count includes its share of the bonds, so a formally empty shell has one too.", "Energies are from the valence-band top, and states are counted down to −12 eV. A shell may have gaps between its marks, so its centre is a mean and needn't be a level. Weight in a distant band can pull a mark far out, and the centre too.", "The shares of the highest filled and the lowest empty state are means over any states that are degenerate with them. Those within 0.3 eV can differ, since a flatter band nearby can outweigh that state.", "The rest of the states lies in shells that aren't named, such as most elements' outer s, or in no orbital, as between the atoms. Most metals' empty p shells aren't projected on, so their neighbours' counts and shares take in part of that weight.", "These states are calculated without spin–orbit coupling, which would split Re 5d.", "The remaining notes are on the crystal's structure and ground state.", "In a crystal of molecules, the gap in r²SCAN+rVV10 was typically 35 to 45% narrower than by G₀W₀ in our tests."], "caution": "Some of these results are doubtful; see the notes after them.", "structure": {"cell": {"a": 7.84, "b": 9.369, "c": 10.491, "alpha": 65.25, "beta": 78.56, "gamma": 68.27}, "sites": [["N", "2i", 0.2166, 0.3948, 0.1999], ["N", "2i", 0.2274, 0.6399, 0.0653], ["H", "2i", 0.0155, 0.6629, 0.3292], ["H", "2i", 0.0947, 0.8896, 0.9533], ["H", "2i", 0.1302, 0.011, 0.2797], ["H", "2i", 0.1313, 0.5724, 0.5978], ["H", "2i", 0.1647, 0.0496, 0.6707], ["H", "2i", 0.1939, 0.4811, 0.4182], ["H", "2i", 0.2273, 0.259, 0.4154], ["H", "2i", 0.2447, 0.6653, 0.3128], ["H", "2i", 0.209, 0.8483, 0.1011], ["H", "2i", 0.2687, 0.2918, 0.0427], ["H", "2i", 0.286, 0.6064, 0.8685], ["H", "2i", 0.3108, 0.1417, 0.3073], ["H", "2i", 0.3404, 0.8286, 0.9482], ["H", "2i", 0.4253, 0.631, 0.5497], ["H", "2i", 0.4406, 0.8732, 0.5815], ["Re", "2i", 0.3772, 0.1928, 0.7853], ["C", "2i", 0.0075, 0.0893, 0.3163], ["C", "2i", 0.0186, 0.2214, 0.3395], ["C", "2i", 0.1385, 0.677, 0.614], ["C", "2i", 0.1576, 0.9441, 0.6561], ["C", "2i", 0.1608, 0.591, 0.3216], ["C", "2i", 0.2015, 0.2473, 0.3224], ["C", "2i", 0.201, 0.5432, 0.1991], ["C", "2i", 0.2169, 0.8129, 0.0134], ["C", "2i", 0.2519, 0.3987, 0.0647], ["C", "2i", 0.2593, 0.5525, 0.9803], ["C", "2i", 0.3038, 0.7098, 0.5867], ["C", "2i", 0.3129, 0.8449, 0.6062], ["O", "2i", 0.1853, 0.1831, 0.8982], ["O", "2i", 0.313, 0.2606, 0.6149], ["O", "2i", 0.4646, 0.3309, 0.7964], ["O", "2i", 0.4578, 1.0019, 0.1701]], "relaxed_in": "r²SCAN+rVV10", "starting_structure": "a measured one from the Crystallography Open Database"}, "values": {"filled_shells": {"N 2p": {"electrons_per_atom": 3.1, "centre_eV": -5.67, "lower_mark_eV": -10.3, "upper_mark_eV": -1.4}, "H 1s": {"electrons_per_atom": 0.7, "centre_eV": -5.24, "lower_mark_eV": -8.9, "upper_mark_eV": -2.7}, "Re 5d": {"electrons_per_atom": 3.9, "centre_eV": -4.76, "lower_mark_eV": -5.3, "upper_mark_eV": -4.2}, "C 2p": {"electrons_per_atom": 2.9, "centre_eV": -4.5, "lower_mark_eV": -8.7, "upper_mark_eV": -0.6}, "O 2p": {"electrons_per_atom": 4.7, "centre_eV": -2.57, "lower_mark_eV": -5.0, "upper_mark_eV": -1.2}}, "shares_within_0.3_eV_of_the_valence_band_top_percent": {"C 2p": 88, "N 2p": 5, "H 1s": 3, "O 2p": 3, "the rest": 1}, "shares_within_0.3_eV_of_the_conduction_band_bottom_percent": {"Re 5d": 48, "O 2p": 44, "C 2p": 2, "H 1s": 1, "the rest": 4}, "shares_of_the_highest_filled_state_percent": {"C 2p": 87, "N 2p": 5, "O 2p": 4, "H 1s": 4, "the rest": 1}, "shares_of_the_lowest_empty_state_percent": {"Re 5d": 46, "O 2p": 42, "C 2p": 4, "H 1s": 2, "the rest": 5}}, "ground_state": {"method": "r²SCAN+rVV10", "program": "our DFT code", "energy_above_hull_meV_per_atom": 152, "magnetic_order": "none"}, "notes_on_the_results": {"notes": ["What a shell has below the lowest energy that is counted, as in the 2s bands of N, O and F, is left out, so its count can be short. That limit may run through a band here, so the marks and centres of N 2p may depend on it.", "The remaining notes are on the crystal's structure and ground state.", "Its volume ends 5% smaller than in the measured structure from which it began. The calculation leaves out thermal and zero-point expansion."]}, "run_times": {"this_property": ["Our DFT code, r²SCAN+rVV10 single point with density of states (68 atoms, 36 k-points, 336-point k-mesh for the density of states): 2.3 min on 16 vCPUs (AMD EPYC)."]}}